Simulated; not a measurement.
{"formula": "Cs2Bi2MnS5", "space_group": "Pnma", "property": "surface energy and band edges", "of": {"face": "(0 0 1)", "termination": "Bi, with S at 0.20 Å beneath it as cut"}, "method": {"name": "r²SCAN+rVV10 on a slab", "program": "dft"}, "notes": ["The cut breaks 6.1 Bi–S (2.80 Å) and 6.1 Cs–S (3.47 to 3.61 Å) bonds per nm², besides 3.1 Bi–S (3.21 Å) contacts, for the two new faces together.", "The slab is bare and stoichiometric. A learned potential (PET-OMat) chose its cut and starting positions, from which r²SCAN+rVV10 relaxed it, with its middle held.", "The values leave out spin–orbit coupling.", "The remaining notes are on the crystal's structure and ground state.", "Without spin–orbit coupling, the gap in r²SCAN+rVV10 of a compound of Pb, Bi or Po can be far wider than the real one, as it is in PbTe and Bi₂Te₃.", "With spin–orbit coupling a gap in r²SCAN+rVV10 is usually too narrow, so it needn't be nearer the real one than the gap without.", "r²SCAN+rVV10 can choose the wrong magnetic order, or give one to a crystal that really has none."], "caution": "The crystal's structure or ground state is in some doubt; see the notes after the results.", "structure": {"cell": {"a": 15.835, "b": 4.121, "c": 18.28}, "sites": [["Cs", "4c", 0.0069, 0.25, 0.1233], ["Cs", "4c", 0.4626, 0.25, 0.8831], ["Bi", "4c", 0.2529, 0.25, 0.5169], ["Bi", "4c", 0.2923, 0.25, 0.1973], ["Mn", "4c", 0.2083, 0.25, 0.8549], ["S", "4c", 0.1067, 0.25, 0.7557], ["S", "4c", 0.139, 0.25, 0.9722], ["S", "4c", 0.2123, 0.25, 0.3446], ["S", "4c", 0.3186, 0.25, 0.6491], ["S", "4c", 0.3652, 0.25, 0.0616]], "relaxed_in": "r²SCAN+rVV10", "starting_structure": "a calculated one from the Materials Project", "slab": {"atoms": 160, "thickness_A": 36.6, "surface_cell": {"a": 8.24, "b": 16.36, "gamma": 75.4}}}, "values": {"surface_energy_J_per_m2": null, "ionisation_energy_eV": null, "electron_affinity_eV": null}, "ground_state": {"method": "r²SCAN+rVV10", "program": "dft", "energy_above_hull_meV_per_atom": 1, "magnetic_order": "antiferromagnetic"}, "notes_on_the_results": {"notes": ["The slab, or the cell that it's set against, may not have kept the crystal's state of spins and orbitals, since the slab has under a quarter of that cell's gap. More than 3.5 Å below the face, neighbouring atoms move 0.5 Å against each other as the slab relaxes, so it may no longer be a piece of this crystal. So its figures are unreliable, and none is given as a value.", "The remaining notes are on the crystal's structure and ground state.", "The ground state's band edges weren't searched for again with spin–orbit coupling, so its gap with that may be too wide."], "on_the_method": {"known_error": "None applies, since it gives no value."}}, "run_times": {"this_property": ["The learned potential PET-OMat, first guess at the structure, which DFT may not use (80 atoms): 10 s on 4 vCPUs (Intel Xeon).", "The learned potential PET-OMat, screening and relaxations of candidate slabs, 4 runs: from 2.0 min (at most 96 atoms, 1 face) to 8.8 min (at most 200 atoms, 3 faces) on 16 vCPUs, summing to 17 min.", "r²SCAN+rVV10 relaxation in a fixed cell, 6 runs (spin-polarised, cell with vacuum): from 1.8 min (80 atoms, 2 k-points, 7 steps) to 11 min (80 atoms, 15 k-points, 7 steps) on 16 vCPUs (Intel Xeon), summing to 28 min.", "r²SCAN+rVV10 relaxation in a fixed cell (160 atoms, 15 k-points, spin-polarised, cell with vacuum, 9 steps): 17 min on 32 vCPUs (Intel Xeon).", "r²SCAN+rVV10 single point, 11 runs (spin-polarised): from 49 s (80 atoms, 9 k-points) to 7.9 min (80 atoms, 112 k-points) on 16 vCPUs (Intel Xeon), summing to 37 min.", "r²SCAN+rVV10 single point, 5 runs (160 atoms, spin-polarised, cell with vacuum): from 13 min to 64 min (both of those: 28 k-points) on 32 vCPUs (Intel Xeon), summing to 3.0 h.", "r²SCAN+rVV10 single point with band energies, 4 runs (spin-polarised): from 46 s (80 atoms, 3 k-points, bands at 1 k-point) to 13 min (160 atoms, 3 k-points, bands at 11 k-points, cell with vacuum) on 16 vCPUs (Intel Xeon), summing to 26 min.", "HSE06 single point with band energies (80 atoms, 3 k-points, bands at 2 k-points, spin-polarised): 4.0 min on 32 vCPUs (AMD EPYC).", "HSE06 single point, 2 runs (80 atoms, 2 k-points, spin-polarised, cell with vacuum): 5.4 to 9.6 min each on 16 vCPUs (Intel Xeon).", "Together these used 141 vCPU-hours.", "These runs were for 5 cuts of its faces together."]}}